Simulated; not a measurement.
{"formula": "Cs2NaAsO4", "space_group": "P2_1/m", "property": "effective masses", "method": {"name": "r²SCAN without spin–orbit coupling or phonons, as the bare bands' conductivity masses, averaged over each edge's carriers at 300 K", "program": "The DFT code and BoltzTraP2 26.3.1", "known_error": "We have no test on bands as narrow as its holes', whose masses depend strongly on the functional, and whose real carriers often hop as small polarons, while in our tests the electrons' masses of 12 semiconductors were 8% off HSE06's."}, "notes": ["A carrier's mass is the harmonic mean over directions.", "The distance to the next band is the least at one k-point, among the states within 0.1 eV of the edge.", "Coordinates of k are in the reciprocal axes of the conventional cell.", "The remaining notes are on the crystal's structure and ground state.", "The gap in r²SCAN is typically 20 to 30% too narrow, by our tests."], "values": {"electron_mass_mₑ": 0.42, "electron_masses_by_direction_mₑ": {"at 26° from a": 0.4, "along b": 0.43, "at 9° from [101]": 0.44}, "electron_density_of_states_mass_mₑ": 0.42, "effective_density_of_conduction_states_at_300_K_per_cm3": 6.8e+18, "conduction_bottom_at": "Γ", "distance_to_the_next_conduction_band_eV": 1.29, "hole_mass_mₑ": 7.4, "hole_masses_by_direction_mₑ": {"along b": 3.4, "at 22° from [101]": 13, "at 4° from [10−1]": 34}, "hole_density_of_states_mass_mₑ": 11, "effective_density_of_valence_states_at_300_K_per_cm3": 9.1e+20, "valence_top_at": "zone-boundary point k = (0.5, 0, −0.5)", "distance_to_the_next_valence_band_eV": 0.0}, "structure": {"cell": {"a": 6.052, "b": 6.158, "c": 8.29, "beta": 92.25}, "sites": [["Cs", "2e", 0.1639, 0.25, 0.1878], ["Cs", "2e", 0.7017, 0.25, 0.4934], ["Na", "2e", 0.6389, 0.25, 0.9775], ["As", "2e", 0.2132, 0.25, 0.7613], ["O", "2e", 0.2023, 0.25, 0.5567], ["O", "2e", 0.9526, 0.25, 0.8306], ["O", "4f", 0.3543, 0.0283, 0.8325]], "relaxed_in": "r²SCAN", "starting_structure": "a measured one from the Crystallography Open Database"}, "ground_state": {"method": "r²SCAN", "program": "dft", "energy_above_hull_meV_per_atom": 0, "magnetic_order": "none"}, "run_times": {"this_property": ["r²SCAN single point with band energies, 5 runs (16 atoms, 36 k-points): from 8 s (bands at 63 k-points) to 25 s (bands at 299 k-points) on 16 vCPUs (AMD EPYC), summing to 80 s.", "r²SCAN single point with band energies, 2 runs (16 atoms, 36 k-points): 11 s (bands at 1 k-point) and 13 s (bands at 5 k-points) on 4 vCPUs (AMD EPYC).", "BoltzTraP2, band interpolation and Boltzmann transport (16 atoms, 7 bands, 484 irreducible k-points): 29 s on 4 vCPUs (AMD EPYC).", "Together these used 25 vCPU-minutes."]}}